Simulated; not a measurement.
{"formula": "Ca2MgSbO6", "space_group": "P2_1/c", "property": "electric field gradients and quadrupole couplings", "method": {"name": "r²SCAN", "program": "dft", "known_error": "In our tests on 74 crystals, none a known magnet or with a U, 83 quadrupole couplings lay typically 10% from the measured ones, but small ones can be far off, and in four salts with nearly degenerate d orbitals Fe's Mössbauer splittings were mostly 1.6 to 3 times too large."}, "notes": ["The gradients are for atoms at rest. Vzz is the tensor's principal value of largest size. A coupling is the size of eQVzz/h, for the isotope's tabulated quadrupole moment Q (Stone, IAEA, INDC(NDS)-0833, 2021). A site's number counts its element's sites in the structure's order.", "Spin–orbit coupling is left out, which can move the gradients at and beside Sb. In our tests it moved some heavy elements' by next to nothing, and Bi's in Bi₂Se₃ by over half.", "The gradients are those of the magnetic state, whose order, uneven filling of the orbitals or slight distortion can give a site a gradient or an asymmetry that the structure's symmetry forbids. Where it makes a site's atoms differ, the largest is given. An NQR line leaves out the hyperfine field of that order, which would split it.", "The remaining notes are on the crystal's structure and ground state.", "r²SCAN can give a metal moments that are too large, or that the real one lacks, and can choose the wrong order."], "caution": "Some of these results are doubtful; see the notes after them.", "values": {"sites": {"Ca": {"Vzz_1e21_V_per_m2": -1.88, "asymmetry": 0.24, "isotope": "43Ca", "quadrupole_coupling_size_MHz": 1.86, "highest_NQR_line_MHz": 0.395}, "Mg": {"Vzz_1e21_V_per_m2": 0.44, "asymmetry": 0.98, "isotope": "25Mg", "quadrupole_coupling_size_MHz": 2.1, "highest_NQR_line_MHz": 0.556}, "Sb": {"Vzz_1e21_V_per_m2": -1.49, "asymmetry": 0.33, "Vzz_axis": "at 50° to its shortest bond (to O)", "isotope": "121Sb", "quadrupole_coupling_size_MHz": 19.6, "highest_NQR_line_MHz": 5.75}, "O1": {"Vzz_1e21_V_per_m2": 6.56, "asymmetry": 0.24, "isotope": "17O", "quadrupole_coupling_size_MHz": 4.06, "highest_NQR_line_MHz": 1.2}, "O2": {"Vzz_1e21_V_per_m2": -5.96, "asymmetry": 0.69, "isotope": "17O", "quadrupole_coupling_size_MHz": 3.69, "highest_NQR_line_MHz": 1.03}, "O3": {"Vzz_1e21_V_per_m2": -5.78, "asymmetry": 0.81, "isotope": "17O", "quadrupole_coupling_size_MHz": 3.58, "highest_NQR_line_MHz": 0.977}}}, "structure": {"cell": {"a": 5.478, "b": 5.64, "c": 9.398, "beta": 124.52}, "sites": [["Ca", "4e", 0.2288, 0.053, 0.7459], ["Mg", "2a", 0, 0, 0], ["Sb", "2d", 0.5, 0, 0.5], ["O", "4e", 0.1646, 0.2001, 0.4531], ["O", "4e", 0.2503, 0.7161, 0.4465], ["O", "4e", 0.3516, 0.0304, 0.2546]], "relaxed_in": "r²SCAN", "starting_structure": "a calculated one from the Alexandria database"}, "ground_state": {"method": "r²SCAN", "program": "dft", "energy_above_hull_meV_per_atom": 75, "magnetic_order": "ferromagnetic", "kind_of_order_is_decided_in_this_method": false}, "notes_on_the_results": {"notes": ["By Löwdin's projections, Sb's p orbital along the axis of Vzz holds 0.61 electrons, and the two across it 0.60 each on average. These counts move charge from anions to cations, so they compare only between sites with like neighbours, and to about 0.03 electron. In our tests an imbalance of under 0.2 electron followed the gradient poorly.", "At Ca, Mg, O1, O2 and O3, a coarser mesh of k-points may change the gradient by up to a quarter, or by 0.04 × 10²¹ V/m² where it is small.", "Where the asymmetry is near 1, Vzz's sign and axis say little.", "The remaining notes are on the crystal's structure and ground state.", "The magnetic order is undecided, since the lowest states are too close to rank with confidence.", "The crystal's carriers and moments are those of holes in its anions' p bands. A functional without exact exchange spreads such holes too far, and so can a hybrid on the same symmetric structure. A real crystal would probably trap them, on single anions or in bonds between two, and not be a magnetic metal."]}, "run_times": {"this_property": ["r²SCAN single point with electric field gradients, 2 runs (20 atoms, spin-polarised): 48 s (378 k-points) and 1.9 min (768 k-points) on 16 vCPUs (AMD EPYC).", "r²SCAN single point (20 atoms, 420 k-points, spin-polarised): 77 s on 16 vCPUs (AMD EPYC).", "Together these used 64 vCPU-minutes."]}}